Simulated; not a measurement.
{"formula": "Ca2Au4Zn5", "space_group": "Fmmm", "property": "optical response and colour of a metal", "method": {"name": "r²SCAN", "program": "dft", "known_error": "In our tests on 21 metals, its reflectance near 633 nm missed the measured one by 4 percentage points in the median, but by 19 to 28 in copper, TiN and AuAl₂, and in an earlier test by 38 in VN."}, "notes": ["The spectrum is that of independent particles, without local fields or spin–orbit coupling. The free electrons' damping isn't calculated, but taken as 0.1 eV. The transitions between bands are smeared by 0.1 eV, and their lifetimes, which would smooth peaks and dips, are left out.", "A reflectance is a flat surface's at normal incidence, and the colour is that of its mirror reflection in daylight. They and ε are means over polarisations. The film is free-standing and has that mean ε, and the sunlight is AM1.5G. The sphere is far smaller than the wavelength, and a value for a range is a mean over photon energy.", "r²SCAN puts the filled d bands of Au too high, so any transitions from them begin too low, in a true metal by some tenths of an eV.", "The lowest plasmon is taken as the first energy at which ε₁ rises through zero with an ε₂ under 2, or under 5 if that zero is sharp. The strongest peak of energy loss can lie far higher. Over 8 eV ε₁ often grazes zero, so the plasmon can be many eV wide, and another zero could have counted. Its energy hasn't been tested against measurement."], "values": {"unscreened_plasma_energy_of_free_electrons_eV": 4.98, "least_unscreened_plasma_energy_over_polarisations_eV": 4.63, "polarisation_of_plasmon_and_onset": "along c", "lowest_plasmon_eV": 8.43, "interband_onset_eV": null, "reflectance_percent": {"450 nm": 59, "550 nm": 60, "633 nm": 62, "650 nm": 63}, "permittivity_at_633_nm": {"ε1": -8.2, "ε2": 14}, "interband_ε2": {"0.5 eV": 65, "0.75 eV": 47, "1 eV": 38, "1.25 eV": 28, "1.5 eV": 19, "2 eV": 14, "3 eV": 7.2, "5 eV": 4.6}, "plasmonic_quality_−ε1/ε2_at_633_nm": 0.57, "colour_CIELAB": {"L*": 82, "a*": 1, "b*": 2, "C*": 2}, "sunlight_absorbed_by_an_opaque_piece_percent": 32, "daylight_through_a_10_nm_film_percent": 30, "width_of_hyperbolic_range_eV": 0.0, "absorption_of_a_small_sphere_in_water_um2_per_um3": {"400 to 700 nm": 23, "700 to 1350 nm": 4.7}, "mean_interband_ε2_from_800_to_2500_nm": 37}, "structure": {"cell": {"a": 5.402, "b": 9.261, "c": 16.976}, "sites": [["Ca", "8i", 0, 0, 0.3619], ["Au", "16m", 0, 0.1611, 0.1284], ["Zn", "4a", 0, 0, 0], ["Zn", "8e", 0.25, 0.25, 0], ["Zn", "8f", 0.25, 0.25, 0.25]], "relaxed_in": "r²SCAN", "starting_structure": "a calculated one from the Alexandria database"}, "ground_state": {"method": "r²SCAN", "program": "dft", "energy_above_hull_meV_per_atom": 23, "magnetic_order": "none"}, "notes_on_the_results": {"notes": ["The free electrons' plasma energy is 4.98 eV (4.6 along a, 4.8 along b and 5.4 along c). The plasmon is given for light polarised along c, where the crystal conducts best. With the transitions between bands, the lowest plasmon lies at 8.43 eV, where that polarisation's ε₁ rises through zero and ε₂, with the free electrons' part, is 1.5.", "For light polarised along c, the ε₂ of the transitions between bands is already over 1 at 0.3 eV, the lowest energy that is looked at, so no onset is given. A clear window, in which it stays under 1 just above the plasmon, is looked for only where the plasmon lies under 5 eV.", "At 633 nm, by axis, ε is −4.7 + 16i along a, −7.9 + 11i along b and −12 + 16i along c. Depending on the polarisation, it reflects 57% along a, 62% along b and 68% along c, a contrast of 12 points by the unrounded values.", "The absorption of a small sphere of it in water has no strong, clear peak between 0.5 and 5 eV, but rises to 101 μm² per μm³ by 5 eV. The sphere's plasmon needs ε₁ near −3.5 and a small ε₂.", "From 3.71 eV to 4.15 eV, ε₁ is negative for one polarisation and positive for another. But to count as hyperbolic it has to be larger in size than ε₂ in both, and no such range is 0.05 eV wide. Within that stretch it comes nearest at 3.92 eV, where ε is −1.9 + 6.1i along a, 0.33 + 6.3i along b and −3.4 + 5.4i along c."]}, "run_times": {"this_property": ["r²SCAN single point with independent-particle optics (11 atoms, 288 k-points, 144-point k-mesh for the optics, 151 bands, k·p interpolation between the k-points): 2.4 min on 4 vCPUs (AMD EPYC)."]}}